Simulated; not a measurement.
{"formula": "Rb3AlBi2", "space_group": "Ibam", "property": "refractive index and optical absorption", "method": {"name": "r²SCAN with spin–orbit coupling, by independent particles, with the shift that would give HSE06's gap without the coupling, and without excitons, local fields or phonons", "program": "dft", "known_error": "In our tests it missed 15 measured gaps of compounds of Tl, Pb or Bi by 0.4 eV on average, mostly too low, and eight refractive indices were 4% too high."}, "notes": ["Each transition is smeared by 0.1 eV, which limits how well an onset is placed.", "The remaining notes are on the crystal's structure and ground state.", "The ground state's two gaps alone don't show whether spin–orbit coupling has inverted the bands.", "Without spin–orbit coupling, the gap in r²SCAN+rVV10 of a compound of Pb, Bi or Po can be far wider than the real one, as it is in PbTe and Bi₂Te₃.", "With spin–orbit coupling a gap in r²SCAN+rVV10 is usually too narrow, unless the bands are inverted, so it needn't be nearer the real one than the gap without."], "caution": "Some of these results are doubtful; see the notes after them.", "structure": {"cell": {"a": 8.874, "b": 15.549, "c": 7.418}, "sites": [["Rb", "4a", 0, 0, 0.25], ["Rb", "8j", 0.2015, 0.3257, 0], ["Al", "4b", 0.5, 0, 0.25], ["Bi", "8j", 0.1805, 0.5923, 0]], "relaxed_in": "r²SCAN+rVV10", "starting_structure": "a guess, made by putting other elements into another crystal's structure, and relaxing or resizing it with learned potentials"}, "values": {"refractive_index_at_long_wavelengths": 3.17, "electronic_permittivity": 10.1, "refractive_index_at_589_nm": 3.09, "refractive_index_at_589_nm_by_polarisation": {"along a": 2.88, "along b": 2.84, "along c": 3.49}, "birefringence_at_long_wavelengths": 0.265, "birefringence_at_589_nm": 0.652, "abbe_number": null, "onset_of_direct_absorption_at_1_per_μm_eV": 0.42, "onset_above_band_gap_eV": 0.03, "onset_of_direct_absorption_at_10_per_μm_eV": 1.38, "direct_absorption_at_589_nm_per_μm": 23, "efficiency_of_an_ideal_solar_cell_0.5_μm_thick_by_direct_absorption_percent": 8.8}, "ground_state": {"method": "r²SCAN+rVV10", "program": "dft", "energy_above_hull_meV_per_atom": 4, "magnetic_order": "none"}, "notes_on_the_results": {"notes": ["Every transition is moved up by 0.15 eV, which without the coupling would make the least direct gap 0.62 eV, as in HSE06. The coupling narrows r²SCAN's least direct gap by 0.20 eV, to 0.26 eV, which the shift makes 0.42 eV. It narrows r²SCAN's band gap by 0.21 eV, and the same change turns the 0.60 eV in HSE06 into 0.39 eV.", "All polarisations reach 1 per μm together, at 0.42 eV.", "Up to 7 eV, the mean ε₂, smoothed by 0.1 eV, has peaks of 6.3 at 1.6 eV and 10 at 3.2 eV.", "Light of 589 nm lies above the direct gap, so the index there is the real part of a complex one, which we haven't tested and which can change fast with the wavelength. The mean index rises by 0.0538 from 656 to 486 nm, for an Abbe number of 38.7, which doesn't count, since the crystal absorbs at or near those wavelengths.", "Sunlight (AM1.5G) offers 67.0 mA/cm² above the band gap of 0.39 eV, of which a film 500 nm thick on a mirror, with no reflection at its front, absorbs 64.1. With only the radiative loss of a perfect absorber with that gap, a film's efficiency would be 8.8%.", "Without the coupling, by the same functional and shift, absorption would reach 1 per μm at 0.98 eV, which is 0.38 eV above its band gap of 0.60 eV; the spread between polarisations would be 0.08 eV; at 589 nm the absorption would be 20 per μm and the index 3.14; a film's efficiency would be 15.5%.", "HSE06's own gap with the coupling is 0.28 eV, where this spectrum takes 0.39."]}, "run_times": {"this_property": ["r²SCAN single point, 2 runs (12 atoms): 17 s (3×3×3 k-mesh) and 20 s (75 k-points) on 4 vCPUs (Intel Xeon).", "r²SCAN single point with band energies (12 atoms, 48 k-points, bands at 66 k-points): 14 s on 16 vCPUs (Intel Xeon).", "r²SCAN single point with band energies (12 atoms, 48 k-points, bands at 14 k-points): 20 s on 4 vCPUs (Intel Xeon).", "HSE06 single point with band energies (12 atoms, 32 k-points, bands at 5 k-points): 18 s on 32 vCPUs (Intel Xeon).", "r²SCAN+SOC single point with band energies (12 atoms, 32 k-points, with a search for the band edges over many further k-points): 35 s on 16 vCPUs (Intel Xeon).", "r²SCAN+SOC ground state and band symmetries (12 atoms, 4×4×4 k-mesh): 94 s on 16 vCPUs (Intel Xeon).", "r²SCAN+SOC single point with independent-particle optics (12 atoms, 135 k-points, 1,080-point k-mesh for the optics, 290 bands): 14 min on 16 vCPUs (Intel Xeon).", "r²SCAN single point with independent-particle optics (12 atoms, 135 k-points, 1,080-point k-mesh for the optics, 145 bands): 69 s on 16 vCPUs (Intel Xeon).", "r²SCAN single point with independent-particle optics (12 atoms, 72 k-points, 36-point k-mesh for the optics, 145 bands, k·p interpolation between the k-points): 3.1 min on 4 vCPUs (Intel Xeon).", "Together these used 5.0 vCPU-hours."]}}